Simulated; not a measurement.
{"series": "Ru(CH2CHCH2)2(cod)* + H* → Ru(CH2CHCH2)(cod)* + CH3CHCH2* (cod is 1,5-cyclooctadiene, C8H12) on Ru(0001)", "what_changes": "the layer that covers the face", "about": "These values are gathered from the members' own records, and the series may have further members that aren't given here. A pair of members is compared in the methods that have both. The methods disagree on it if two put it in opposite orders, each by more than any stated margin, and it's otherwise too close to tell if one is within that margin. Signs are counted likewise. A percentage is null where the mean size is within the margin. Agreement between methods doesn't show that they're right.", "quantities": [{"quantity": "the top above the reactants, in eV", "methods_and_checks": ["Plane-wave PAW DFT. rev-vdW-DF2 made the structures and vibrations, from starts that learned potentials proposed, and r²SCAN+rVV10, optB88-vdW and RPBE are single points on those structures. optB88-vdW is close kin to rev-vdW-DF2, so their agreement shows little. RPBE has no dispersion, so it binds large fragments too weakly, to the slab and to each other. A star marks what is adsorbed. Energies are electronic, with no zero-point energy unless they say so. PET-MAD ran with D3 dispersion. A covered cell keeps its whole layer, and no barrier to getting through that is counted. Against 15 barriers of small molecules on Ru, Rh, Ir and NiAl, derived from measurements (three are those of functionals that match molecular beams, one of them RPBE), the mean absolute error was 0.41 eV (46% of the mean size) in rev-vdW-DF2, 0.50 (55%) in r²SCAN+rVV10, 0.35 (39%) in optB88-vdW and 0.16 (18%) in RPBE. On average rev-vdW-DF2 put the 7 from the gas 0.56 eV (77%) too low, the 5 splittings on the surface 0.29 eV (31%) too low and the 3 recombinations 0.28 eV (22%) too high. In rev-vdW-DF2, 29 differences between them of over 0.2 eV (0.87 on average) were 58% off, and 86% had the right sign. So rev-vdW-DF2 missed our pass mark (0.2 eV and 25%, with differences under 50% off and 85% right in sign). RPBE met it. Trends between faces are barely tested. No measured case had a halogen, a precursor or a large ligand, or was on Mo or a silicide. That check is of clean faces. Among spectators only two values were checked, water's binding among O on Ru and CO's barrier to burning among O on Rh (with 0.44 of a layer, against the measured 0.5), and the mean absolute error was 0.18 eV (20% of the mean size) in rev-vdW-DF2, 0.33 (37%) in r²SCAN+rVV10, 0.18 (21%) in optB88-vdW and 0.27 (30%) in RPBE. These are too few for a pass."], "members": [{"member": "none", "r²SCAN+rVV10": 1.32, "optB88-vdW": 1.22, "RPBE": 1.13}, {"member": "H*, 16 in the cell, or 10.1 a nm²", "note": "On the lowest proposed path DFT couldn't converge this step's saddle, so the barrier is only an estimate, which may be too high or too low. Its own record lists doubts.", "r²SCAN+rVV10": 1.37, "optB88-vdW": 1.3, "RPBE": 1.26}]}]}